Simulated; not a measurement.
{"molecule": "[NbCl5]2", "what": "The cross section and rate for the ionisation of niobium pentachloride dimer by electrons, with its polarisability, in the gas", "formula": "Cl10Nb2", "about": "Each species is calculated as one molecule in vacuum, in its lowest form found. Molecules are chosen to fill series, and some have never been made.", "method": {"structure": "The lowest form found of the neutral, a singlet, from starts that the learned potential OrbMol-v2 proposed. It was relaxed in ωB97X-D3(BJ), in PySCF.", "cross_section": "The binary-encounter-Bethe (BEB) model of Kim and Rudd (Phys. Rev. A 50, 3954), a formula with no fitted constant, on the binding and kinetic energies of Hartree–Fock orbitals from PySCF 2.15.1. Those are in def2-TZVP. The level with the largest share (85%) of the orbital that ωB97X-D3(BJ)'s ion lacks is moved to ωB97M-V's vertical ionisation energy, as is any that lies above that, and the others keep Hartree–Fock's energies, which are often too deep. The rates depend strongly on those levels, so they're rougher than the peak. It's the total over all the ions that a collision gives, but leaves out excitation followed by autoionisation. Orbitals of like energies are listed together. Atoms beyond Ne have that basis uncontracted, and SBKJC core potentials, after Huo and Kim (Chem. Phys. Lett. 319, 576). Ionisation from those cores is left out.", "on_G₀W₀'s_levels": "The same sum, on ωB97X-D3(BJ)'s orbitals in that basis, with their binding energies from PySCF's G₀W₀ (density-fitted, by analytic continuation), and with no level moved. Each estimates a band of the photoelectron spectrum, without spin–orbit coupling, though beyond about 20 eV a real band often breaks up into satellites. Levels that DFT puts deeper than 40 eV only keep DFT's energies, and are marked so. A level's make-up is Löwdin's, in the free atoms' orbitals.", "dipole_and_polarisability": "ωB97M-V without its VV10 term, in PySCF, with all electrons in x2c-TZVPPall and diffuse functions. The polarisability is the electronic part alone, from the dipole in small static fields."}, "checks_against_measurements": ["On 1 measured peak cross section of a transition metal's compound, BEB on Hartree–Fock's levels is off by 0.30 Å² (2.0%), but that is too few to judge. BEB on G₀W₀'s levels is off by 9.7%.", "The rates, and the cross sections away from the peak, aren't checked.", "On 23 measured first photoelectron bands of transition metals' compounds (mostly closed shells), G₀W₀ is off by a mean of 0.25 eV (2.6%) and at most 0.7 eV, which passes the limit of 5% that was set beforehand. Their deeper levels aren't checked.", "On 16 measured polarisabilities (of hydrides, halides, three metallocenes and OsO4), ωB97M-V is off by a mean of 0.31 Å³ (3.6%), which passes the limit of 6% that was set beforehand, as do its trends. It had no case like this one, so this counts as unchecked."], "doubts": ["Some of these results are doubtful; see the notes after them."], "vertical_ionisation_energy_eV": {"ωB97M-V": 11.0, "PBE0-D3(BJ)": 10.47, "r²SCAN-D4": 9.96, "B2GP-PLYP-D3(BJ)": 10.77}, "Hartree–Fock_orbitals_[binding_eV,kinetic_eV,electrons]": [[12.3, 26.4, 8, "moved to the ionisation energy"], [12.7, 25.3, 6], [13.1, 24.9, 6], [13.6, 24.0, 4], [13.9, 24.0, 2], [13.9, 26.9, 4], [14.8, 22.6, 6], [15.2, 23.4, 6], [15.5, 25.2, 2], [16.0, 20.5, 4], [16.2, 27.8, 6], [16.6, 21.7, 2], [16.9, 23.3, 2], [16.9, 26.4, 2], [29.7, 16.4, 6], [30.4, 16.0, 12], [31.3, 13.5, 2], [51.6, 45.9, 12], [81.4, 31.4, 4]], "BEB_cross_section_Å²": {"12 eV": 0.466, "15 eV": 3.33, "20 eV": 12.2, "30 eV": 24.3, "50 eV": 34.2, "70 eV": 36.3, "100 eV": 35.2, "200 eV": 27.7, "500 eV": 16.1, "1000 eV": 9.69}, "its_peak": {"eV": 74, "Å²": 36.3}, "BEB_rate_coefficient_for_Maxwellian_electrons_m³_per_s": {"kT = 2 eV": {"value": 5e-16, "with_the_methods'_highest_and_lowest_ionisation_energies": [5e-16, 7.5e-16]}, "kT = 3 eV": {"value": 5.2e-15, "with_the_methods'_highest_and_lowest_ionisation_energies": [5.2e-15, 6.7e-15]}, "kT = 5 eV": {"value": 4.1e-14, "with_the_methods'_highest_and_lowest_ionisation_energies": [4.1e-14, 4.7e-14]}, "kT = 10 eV": {"value": 2.4e-13, "with_the_methods'_highest_and_lowest_ionisation_energies": [2.4e-13, 2.5e-13]}}, "on_G₀W₀'s_levels": {"G₀W₀_levels_[binding_eV,kinetic_eV,electrons,make-up]": [[11.2, 26.8, 8, "99% Cl 3p"], [11.5, 25.7, 6, "99% Cl 3p"], [11.9, 25.2, 6, "99% Cl 3p"], [12.3, 24.3, 4, "99% Cl 3p"], [12.5, 23.9, 2, "96% Cl 3p"], [12.6, 27.4, 4, "92% Cl 3p"], [13.4, 23.1, 6, "89% Cl 3p"], [13.7, 23.9, 6, "84% Cl 3p"], [14.0, 25.8, 2, "83% Cl 3p"], [14.3, 21.4, 4, "72% Cl 3p, 28% Nb 4d"], [14.4, 28.4, 6, "71% Cl 3p, 21% Nb 4d"], [14.7, 22.3, 2, "74% Cl 3p, 20% Nb 4d"], [14.9, 27.3, 2, "64% Cl 3p, 32% Nb 4d"], [15.0, 23.8, 2, "76% Cl 3p"], [24.8, 16.3, 8, "91% Cl 3s"], [25.4, 16.2, 10, "90% Cl 3s"], [26.0, 13.6, 2, "75% Cl 3s, 22% Nb 5s"], [45.7, 45.5, 12, "98% Nb 4p", "DFT's"], [71.2, 31.4, 4, "98% Nb 4s", "DFT's"]], "BEB_cross_section_Å²": {"12 eV": 0.531, "15 eV": 5.83, "20 eV": 16.9, "30 eV": 30.7, "50 eV": 41.2, "70 eV": 42.9, "100 eV": 41.1, "200 eV": 31.7, "500 eV": 18.2, "1000 eV": 10.9}, "its_peak": {"eV": 69, "Å²": 42.9}, "BEB_rate_coefficient_for_Maxwellian_electrons_m³_per_s": {"kT = 2 eV": 7.7e-16, "kT = 3 eV": 7.7e-15, "kT = 5 eV": 5.6e-14, "kT = 10 eV": 3e-13}, "agreement": "Its first level, at 11.08 eV, is 1% above ωB97M-V's vertical ionisation energy without its spin–orbit shift. Its peak is 18% above that on Hartree–Fock's levels, and its rate at kT = 3 eV is 48% above theirs."}, "in_ωB97M-V": {"dipole_moment_D": 0.0, "mean_polarisability_Å³": 35.2}, "atoms_in_ωB97X-D3(BJ)_Å": "Nb 0.000 0.000 0.000; Cl 0.991 1.333 -1.926; Cl -2.050 0.642 -0.651; Cl 0.377 1.890 1.231; Cl -0.431 -1.278 1.795; Cl 0.080 -1.771 -1.444; Nb 3.474 0.898 -1.603; Cl 2.483 -0.434 0.324; Cl 5.524 0.257 -0.951; Cl 3.098 -0.991 -2.835; Cl 3.904 2.177 -3.398; Cl 3.393 2.669 -0.158", "notes_on_the_results": {"doubts": ["In PBE0-D3(BJ) and r²SCAN-D4, [(NbCl5)2]⁺ at the neutral's structure slid away from the electronic state that it started in."]}, "run_times": ["ωB97X-D3(BJ) relaxations of a neutral species, with its vibrations, and its single points in four functionals and with spin–orbit coupling, and its ions at that structure, its Hartree–Fock orbitals and its dipole in small fields, in PySCF (12 atoms): 4,860 s on 16 vCPUs (AMD EPYC).", "ωB97X-D3(BJ) single points of a neutral and its cation, with the neutral's Hartree–Fock orbitals and G0W0 levels, in PySCF (12 atoms): 1,188 s on 16 vCPUs (AMD EPYC)."]}